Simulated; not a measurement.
{"formula": "SnNbF6", "space_group": "C2/m", "property": "refractive index and optical absorption", "method": {"name": "r²SCAN by independent particles, moved to HSE06's gap, without excitons, local fields, phonons or spin–orbit coupling", "program": "dft", "known_error": "We have no test on magnets, and in our tests on 54 other crystals with direct gaps over 1.2 eV, it missed the refractive index measured below the gap by 3% on average."}, "notes": ["Spin–orbit coupling, which is left out, may change the gap and this spectrum.", "The onsets share the error of HSE06's gap. In our one test on a magnet of a 4d or 5d metal HSE06's gap was about 2 eV wider than the measured one, and in 44 magnetic insulators of 3d metals it missed by 0.7 eV on average.", "Coordinates of k are in the reciprocal axes of the conventional cell.", "The remaining notes are on the crystal's structure and ground state.", "r²SCAN can choose the wrong magnetic order, or give one to a crystal that really has none."], "caution": "Some of these results are doubtful; see the notes after them.", "values": {"refractive_index_at_long_wavelengths": 1.6, "electronic_permittivity": 2.56, "refractive_index_at_589_nm": 1.67, "refractive_index_at_589_nm_by_polarisation": {"at 16° from a": 1.64, "at 15° from c": 1.67, "along b": 1.71}, "birefringence_at_long_wavelengths": 0.027, "birefringence_at_589_nm": 0.065, "abbe_number": null, "onset_of_direct_absorption_at_1_per_μm_eV": 2.27, "onset_above_band_gap_eV": 0.21, "onset_of_direct_absorption_at_10_per_μm_eV": 6.6, "direct_absorption_at_589_nm_per_μm": 0, "efficiency_of_an_ideal_solar_cell_0.5_μm_thick_by_direct_absorption_percent": 5.2}, "structure": {"cell": {"a": 9.697, "b": 6.296, "c": 5.795, "beta": 121.13}, "sites": [["Sn", "2a", 0, 0, 0], ["Nb", "2d", 0, 0.5, 0.5], ["F", "4i", 0.2825, 0, 0.1632], ["F", "8j", 0.0557, 0.2699, 0.3298]], "relaxed_in": "r²SCAN", "starting_structure": "a calculated one from the Alexandria database"}, "ground_state": {"method": "r²SCAN", "program": "dft", "energy_above_hull_meV_per_atom": 99, "magnetic_order": "ferromagnetic", "kind_of_order_is_decided_in_this_method": false}, "notes_on_the_results": {"notes": ["Every transition is moved up by 1.49 eV, which makes the least direct gap 2.26 eV, as in HSE06. The band gap in HSE06 is 2.06 eV, and without phonons nothing is absorbed between the two.", "The transition across r²SCAN's least direct gap, at the zone-boundary point k = (1, 0, 0), is forbidden or nearly so: its Kane energy 2|p|²/m is under 0.01 eV. No transition at that point up to 3.0 eV higher has a mean Kane energy of 1 eV.", "The polarisations' onsets lie close together: their spread, from where one reaches 1 per μm to where all do, is 0.02 eV.", "Up to 9 eV, the mean ε₂, smoothed by 0.1 eV, has peaks of 0.52 at 2.4 eV, 0.42 at 4.3 eV, 0.50 at 5.7 eV and 4.3 at 7.5 eV.", "The mean index doesn't rise from 656 nm to 486, where it is 1.64 and 1.53, so it has no Abbe number.", "Sunlight (AM1.5G) offers 13.2 mA/cm² above the band gap of 2.06 eV, of which a film 500 nm thick on a mirror, with no reflection at its front, absorbs 3.3 by direct transitions. With only the radiative loss of a perfect absorber with that gap, a film's efficiency would be 5.2%. That is as uncertain as the absorption near the edge.", "The shift exceeds the gap that it corrects, so the strength of the absorption near the edge is uncertain. Where that absorption is strong, the index is uncertain too, even at long wavelengths. In a magnet one shift for all transitions is crude, and those within an ion's own shell, which colour many such crystals, are missing.", "The remaining notes are on the crystal's structure and ground state.", "The crystal's relaxation began in space group Fm-3m with 8 atoms in the primitive cell, and didn't keep that symmetry.", "The magnetic order is undecided, since the lowest states are too close to rank with confidence.", "The gap depends on the order: in r²SCAN and on the same k-points, another state, with opposed spins and no net moment, has a gap that is 0.16 eV wider.", "Without a U, the gap in r²SCAN of a compound with moments on an open d shell can be several times too narrow."]}, "run_times": {"this_property": ["HSE06 single point with band energies (8 atoms, 48 k-points, bands at 3 k-points, spin-polarised): 21 s on 16 vCPUs (AMD EPYC).", "r²SCAN single point with independent-particle optics (8 atoms, 252 k-points, 71 bands, k·p interpolation between the k-points, spin-polarised): 26 s on 16 vCPUs (AMD EPYC).", "r²SCAN single point with independent-particle optics (8 atoms, 252 k-points, 1 k-point for the optics, 17 empty bands, spin-polarised): 19 s on 16 vCPUs (AMD EPYC).", "Together these used 18 vCPU-minutes."]}}